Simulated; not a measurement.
{"formula": "K3Sm3NpS8", "space_group": "R-3m", "property": "relaxed structure and formation energy", "method": {"name": "r²SCAN+rVV10", "program": "Our DFT code, and our DFT code for spin–orbit coupling", "known_error": "On compounds of Pa to Cm in our tests, with or without rVV10, it missed over 50 measured formation enthalpies by 0.07 to 0.08 eV per atom and 147 volumes by 2.2% on average."}, "notes": ["A learned potential took the relaxation's first steps, and DFT finished it. No distortion of lower symmetry was looked for, except any that an order of spins or orbitals brings, so the crystal may be unstable against one.", "The values with spin–orbit coupling rest on a further run, with no atom moved and the spins started along c. All the others leave it out. With Pa to Cm we haven't tested the coupling's effect on the formation energy against measurement, and it can differ much between functionals and between programs.", "The hull is built from a list of measured and predicted phases of these elements, in the same method. Most of those were relaxed by a learned potential and then loosely by DFT, which in a few left the potential's cell as it was.", "A label such as S1 counts that element's sites, in the structure's order.", "Our list of phases has no other structure of this formula, so none was compared.", "Sm is calculated as trivalent, with its 4f electrons held in the core, so their moment and levels are left out. Its PAW file is pslibrary's, regenerated with an added f projector that was set by agreement with VASP.", "A partly filled 5f shell has several states in r²SCAN, and a calculation can end in one that is up to 0.1 eV per atom above the lowest, with another gap and another ranking of the magnetic orders.", "The moments on neptunium are the spins alone, without the orbital moment, which opposes the spin and is usually as large or larger. The real moments on neptunium, and their order, may be quite different, or they may vanish.", "Neptunium has no stable isotope, so this crystal is radioactive.", "With spin–orbit coupling a gap in r²SCAN+rVV10 is usually too narrow, so it needn't be nearer the real one than the gap without.", "r²SCAN+rVV10 can choose the wrong magnetic order, or give one to a crystal that really has none."], "caution": "Some of these results are doubtful; see the notes after them.", "structure": {"cell": {"a": 8.16, "c": 22.044}, "sites": [["K", "9d", 0.5, 0, 0.5], ["Sm", "9e", 0.5, 0, 0], ["Np", "3a", 0, 0, 0], ["S", "6c", 0, 0, 0.2643], ["S", "18h", 0.1613, 0.8387, 0.0668]], "relaxed_in": "r²SCAN+rVV10", "before_relaxation": {"source": "a calculated one from the Alexandria database", "space_group": "R-3m", "cell": {"a": 8.219, "c": 22.433}, "sites": [["K", "9d", 0.5, 0, 0.5], ["Sm", "9e", 0.5, 0, 0], ["Np", "3a", 0, 0, 0], ["S", "6c", 0, 0, 0.2652], ["S", "18h", 0.1608, 0.8392, 0.0654]]}}, "values": {"formation_energy_eV_per_atom": -2.096, "energy_above_hull_meV_per_atom": 15, "band_gap_eV": 1.49, "gap_is_direct": false, "least_direct_gap_eV": 1.59, "density_g_per_cm3": 4.16, "volume_Å3_per_atom": 28.25, "magnetic_order_without_4f_moments": "antiferromagnetic", "kind_of_order_is_decided_in_this_method": false, "net_moment_without_4f_moments_μB_per_formula_unit": 0.0, "formation_energy_with_spin_orbit_eV_per_atom": -2.095, "band_gap_with_spin_orbit_eV": 1.31, "dimensions_of_bonding": 3, "is_polar": false, "nearest_neighbours_Å": {"Np–S": 2.71, "Sm–S": 2.8, "K–S": 3.19}, "neighbours": {"K": "6 S (2 at 3.19 and 4 at 3.20 Å) [KS₆ octahedron, angles 76 to 104°]", "Sm": "6 S (2 at 2.80 and 4 at 2.81 Å) [SmS₆ octahedron, angles 83 to 97°]", "Np": "6 S at 2.71 Å [NpS₆ octahedron, angles 87 to 93°]", "S1": "3 Sm at 2.80 Å and 3 K at 3.19 Å", "S2": "1 Np at 2.71 Å, 2 Sm at 2.81 Å and 2 K at 3.20 Å"}, "lowest_mixture_of_other_formulas": [{"formula": "KSmS2", "space_group": "R-3m", "share_of_atoms": 0.762, "formation_energy_eV_per_atom": -2.173, "structure_is_from": "the Materials Project"}, {"formula": "Np3S5", "space_group": "Pnma", "share_of_atoms": 0.114, "formation_energy_eV_per_atom": -2.07, "structure_is_from": "the Materials Project"}, {"formula": "KNp2S6", "space_group": "Immm", "share_of_atoms": 0.086, "formation_energy_eV_per_atom": -1.556, "structure_is_by_analogy": true}, {"formula": "Sm2NpS5", "space_group": "Pnma", "share_of_atoms": 0.038, "formation_energy_eV_per_atom": -2.238, "structure_is_by_analogy": true}], "energy_above_that_mixture_meV_per_atom": 15}, "notes_on_the_results": {"notes": ["Through its 6 S, Sm shares edges with 4 Sm and 2 Np. Through its 6 S, Np shares edges with 6 Sm. That count leaves out K.", "The formation energy is relative to bcc K, rhombohedral Sm (with weak antiferromagnetic 5d moments in r²SCAN+rVV10; another order or stacking of that metal may lie slightly lower), α-Np and orthorhombic S₈.", "Formation energies here have false steps from one lanthanide to the next. The energy above the hull mostly cancels these steps. These calculations overstate the lanthanides' contraction. In our r²SCAN tests against measured cells, insulators' volumes were typically 2% too large with Pr or Nd and 1 to 2% too small with Dy to Tm, against 0.5% too large with Y, La or Lu. Sm's empty 4f level may really lie below the conduction band, and narrow the gap.", "The magnetic order is undecided, since the states that were compared may fill their orbitals differently.", "Its gap is called direct or indirect in the zone of the magnetic cell, which is twice as large as the crystal's primitive cell and folds its bands. r²SCAN puts the filled 5f levels of neptunium too high and the empty ones too low, so the real gap may be much wider than r²SCAN's.", "The earlier builds can't add it with PAW files that hold 4f electrons in the core. The runs started from the ground state's moments, but not from its filling of the f orbitals, and may have ended in another. The two runs' gaps are 1.39 eV with the coupling and 1.56 eV without it, and the gap that is given adds that change to the ground state's own. The run with the coupling was started afresh, and also from the state without it. The starts ended within 0.1 meV per atom of each other, and the first is given."]}, "run_times": {"relaxation_and_ground_state": ["The learned potential PET-OMat, first guess at the structure, which DFT may not use (15 atoms): 15 s on 4 vCPUs (AMD EPYC).", "Our DFT code, r²SCAN+rVV10 single point, 2 runs (15 atoms, spin-polarised): 46 s (3×3×3 k-mesh, light settings) and 82 s (25 k-points) on 4 vCPUs (Intel Xeon).", "Our DFT code, r²SCAN+rVV10 single point, 12 runs (spin-polarised): from 21 s (15 atoms, 98 k-points, light settings) to 8.8 min (30 atoms, 60 k-points) on 16 vCPUs, summing to 29 min.", "Our DFT code, r²SCAN+rVV10 relaxation, 3 runs (spin-polarised): from 1.8 min (15 atoms, 98 k-points, 6 steps) to 3.2 min (15 atoms, 24 k-points, 7 steps) on 16 vCPUs (Intel Xeon), summing to 7.5 min.", "Our DFT code, r²SCAN+rVV10 single point with band energies, 3 runs (30 atoms, 60 k-points, spin-polarised): from 8.9 min (bands at 21 k-points) to 10 min (bands at 81 k-points) on 16 vCPUs (Intel Xeon), summing to 29 min.", "Our DFT code, r²SCAN+rVV10 single point with band energies (30 atoms, 8 k-points, bands at 13 k-points, spin-polarised): 28 s on 16 vCPUs (Intel Xeon).", "Our DFT code, r²SCAN+rVV10+SOC single point with band energies, 2 runs (30 atoms, 8 k-points, bands at 13 k-points, with a search for the band edges over many further k-points): 2.6 min and 5.7 min (after an SCF without the coupling) on 16 vCPUs (Intel Xeon).", "Together these used 20 vCPU-hours."]}}